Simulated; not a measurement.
{"formula": "YbTc2O8", "space_group": "P-3m1", "property": "relaxed structure and formation energy", "method": {"name": "r²SCAN+rVV10", "program": "dft", "known_error": "On layered crystals in our tests, it missed measured formation enthalpies by 0.08 eV per atom and volumes by 1.9% on average. Its competing phases and elements may have used any of our builds. Put on one zero, their energies agreed within 0.13 meV per atom in nine of ten, but about one magnetic run in fifty ended in another state."}, "notes": ["The values with spin–orbit coupling rest on a further run, with no atom moved and the spins started along c. All the others leave it out.", "The hull is built from a list of measured and predicted phases of these elements, in the same method. Most of those were relaxed by a learned potential and then loosely by DFT, which in a few left the potential's cell as it was.", "In our tests the cohesive energies of 22 transition metals missed by 0.4 eV per atom on average, and a compound carries its elements' errors in proportion.", "The density takes Tc's mass number as 98.", "The states at the Fermi level are averaged over about 0.1 eV.", "A label such as O1 counts that element's sites, in the structure's order.", "The formation energy is relative to fcc Yb, hcp Tc and O₂ molecules.", "r²SCAN binds trivalent Yb too weakly, by about 0.6 eV for each Yb atom beyond its usual error, and divalent YbCl₂ by 0.4, in our tests against measurement. It also puts Yb's filled 4f levels too high, which narrows the gap of a compound of divalent Yb or closes it.", "Technetium has no stable isotope, so this crystal is radioactive.", "r²SCAN+rVV10 can give a metal moments that are too large, or that the real one lacks, and can choose the wrong order."], "caution": "Some of these results are doubtful; see the notes after them.", "values": {"formation_energy_eV_per_atom": -1.99, "energy_above_hull_meV_per_atom": 0, "cohesive_energy_eV_per_atom": 5.48, "band_gap_eV": 0.0, "states_at_fermi_level_per_eV_per_atom": 0.36, "unenhanced_sommerfeld_coefficient_mJ_per_K2_per_mol_of_atoms": 0.85, "density_g_per_cm3": 5.05, "volume_Å3_per_atom": 14.84, "magnetic_order": "ferrimagnetic", "kind_of_order_is_decided_in_this_method": false, "net_moment_μB_per_formula_unit": 0.01, "formation_energy_with_spin_orbit_eV_per_atom": -1.996, "band_gap_with_spin_orbit_eV": 0.0, "states_at_fermi_level_with_spin_orbit_per_eV_per_atom": 0.54, "dimensions_of_bonding": 2, "is_polar": false, "nearest_neighbours_Å": {"Tc–O": 1.69, "Yb–O": 2.25}, "neighbours": {"Yb": "6 O at 2.25 Å [YbO₆ octahedron, angles 86 to 94°]", "Tc": "4 O (1 at 1.69 and 3 at 1.73 Å) [TcO₄ tetrahedron]", "O1": "1 Tc at 1.69 Å", "O2": "1 Tc at 1.73 Å and 1 Yb at 2.25 Å"}, "shortest_distances_of_other_pairs_Å": {"Tc–Tc": 3.87, "Yb–Tc": 3.95}, "lowest_mixture_of_other_formulas": [{"formula": "Tc2O7", "space_group": "Pbca", "share_of_atoms": 0.682, "formation_energy_eV_per_atom": -1.387, "structure_is_from": "the Materials Project"}, {"formula": "Yb2Tc2O7", "space_group": "Fd-3m", "share_of_atoms": 0.167, "formation_energy_eV_per_atom": -2.61, "structure_is_by_analogy": true}, {"formula": "Yb2O3", "space_group": "Ia-3", "share_of_atoms": 0.151, "formation_energy_eV_per_atom": -3.543, "structure_is_from": "the Materials Project"}], "energy_above_that_mixture_meV_per_atom": -73}, "structure": {"cell": {"a": 6.162, "c": 4.964}, "sites": [["Yb", "1a", 0, 0, 0], ["Tc", "2d", "1/3", "2/3", 0.3467], ["O", "2d", "1/3", "2/3", 0.6878], ["O", "6i", 0.1786, 0.8214, 0.2407]], "relaxed_in": "r²SCAN+rVV10", "before_relaxation": {"source": "a calculated one from the Open Quantum Materials Database", "space_group": "P-3", "cell": {"a": 6.021, "c": 5.657}, "sites": [["Yb", "1a", 0, 0, 0], ["Tc", "2d", "1/3", "2/3", 0.3212], ["O", "2d", "1/3", "2/3", 0.6245], ["O", "6g", 0.1357, 0.355, 0.2219]]}}, "notes_on_the_results": {"notes": ["DFT reaches this structure both by itself and after a learned potential has taken the relaxation's first steps. No distortion of lower symmetry was looked for, except any that an order of spins or orbitals brings, so the crystal may be unstable against one.", "The crystal's relaxation began in space group P-3 with 11 atoms in the primitive cell, and ended within 0.03 Å of the higher symmetry of space group P-3m1.", "Through its 6 O, Yb shares corners with 6 Tc. Through its 4 O, Tc shares corners with 3 Yb.", "The strongest bonds, judged by their lengths, form layers, and the shortest contact between those is O–O at 3.10 Å.", "The magnetic order is undecided, since the lowest states are too close to rank with confidence.", "Spin–orbit coupling's change in the states at the Fermi level is so large that it may come from a sharp peak in the density of states, and is then unreliable.", "With an open 4f shell on Yb, the crystal may really have a gap: in our tests r²SCAN left none in NaYbS₂, to which HSE06 gave 2.2 eV.", "Spin–orbit coupling takes its largest spin moment from 0.39 to 0.27 μB."]}, "run_times": {"relaxation_and_ground_state": ["The learned potential PET-MAD, first guess at the structure, which DFT may not use (11 atoms): 17 s on 4 vCPUs (AMD EPYC).", "r²SCAN+rVV10 single point, 15 runs (11 atoms): from 7 s (80 k-points, spin-polarised) to 24 s (80 k-points, spin-polarised, light settings) on 4 vCPUs, summing to 3.7 min.", "r²SCAN+rVV10 single point, 9 runs (spin-polarised, light settings): from 5 s (11 atoms, 150 k-points) to 32 s (44 atoms, 36 k-points) on 16 vCPUs (Intel Xeon), summing to 2.3 min.", "r²SCAN+rVV10 relaxation, 12 runs: from 6 s (11 atoms, 252 k-points, 2 steps) to 91 s (22 atoms, 150 k-points, spin-polarised, 10 steps) on 16 vCPUs (Intel Xeon), summing to 6.5 min.", "r²SCAN+rVV10 single point with band energies, 2 runs (11 atoms, 640 k-points, spin-polarised): 18 s (bands at 16 k-points) and 37 s (bands at 165 k-points) on 16 vCPUs (Intel Xeon).", "r²SCAN+rVV10 single point with density of states (11 atoms, 150 k-points, 1,200-point k-mesh for the density of states, spin-polarised): 13 s on 16 vCPUs (Intel Xeon).", "r²SCAN+rVV10+SOC single point with density of states (11 atoms, 150 k-points, 1,200-point k-mesh for the density of states): 59 s on 16 vCPUs (Intel Xeon).", "Together these used 3.2 vCPU-hours."]}}